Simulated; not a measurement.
{"formula": "V3WMo", "space_group": "C2/m", "property": "Bader charges", "method": {"name": "r²SCAN, with Bader's analysis of the density", "program": "our DFT code", "known_error": "In our tests on over 100 crystals, our DFT code's and VASP's mean charges of an element differed by 0.01 e in the median, and by about 0.3 e at most, in perchlorates, where our DFT code's match a calculation with all the electrons."}, "notes": ["Sites are numbered by element in the order of the structure's list, and are given only where an element's atoms differ by 0.05 e or more.", "A Bader charge is not an oxidation state: in a salt it's usually smaller, and in an alloy it also counts how the atoms share the space.", "Our own script averages the atoms' charges, and gives any maximum of the density on a bond between two like atoms of a non-metal or metalloid to those atoms.", "Electrons between the atoms, as in an electride, count as an atom's unless the density has a maximum there.", "The values leave out spin–orbit coupling."], "structure": {"cell": {"a": 12.52, "b": 4.295, "c": 5.325, "beta": 98.29}, "sites": [["V", "4i", 0.0017, 0, 0.2468], ["V", "4i", 0.1986, 0, 0.6474], ["V", "4i", 0.3998, 0, 0.0483], ["W", "4i", 0.1988, 0, 0.1456], ["Mo", "4i", 0.4013, 0, 0.5493]], "relaxed_in": "r²SCAN", "starting_structure": "a calculated one from the Alexandria database"}, "values": {"mean_charges_e": {"V": 0.54, "W": -0.96, "Mo": -0.66}, "charges_of_unlike_sites_e": {"V1": 0.47, "V2": 0.63, "V3": 0.53}, "mean_basin_volumes_Å3": {"V": 11.2, "W": 19.4, "Mo": 17.8}}, "ground_state": {"method": "r²SCAN", "program": "our DFT code", "energy_above_hull_meV_per_atom": 10, "magnetic_order": "none"}, "run_times": {"this_property": ["Our DFT code, r²SCAN single point with Bader charges (10 atoms, 672 k-points): 22 s on 16 vCPUs (AMD EPYC)."]}}